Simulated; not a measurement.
{"property": "segregation of a dopant, solute or vacancy to a planar fault", "host": "Au", "host_structure": "fcc", "fault": "coherent twin boundary on (1 1 1)", "guest": "Se on a site of Au", "series": ["Guests on sites of Au at the coherent twin boundary on (1 1 1) in fcc Au"], "definition": "A segregation energy is that of the cell with the guest at a site, less that with it at the reference, 7.2 Å from the fault's middle. A negative one means that the fault binds the guest.", "method": "r²SCAN in VASP 6.6.1, with plane waves and PAW, in a fixed periodic cell of 168 sites, in which the faults lie 17 Å apart and the guest 10.1 Å from its images. The learned potential PET-MAD, which knows no charge, relaxed 12 starts, with the guest or its neighbours pushed off each site. r²SCAN relaxed every atom, from each ideal site, with no shake to break a start's symmetry. It took the PAW files Au and Se, and our own optimiser moved the atoms. Any Bader charges are critic2's, on VASP's grid, and any moments are within the PAW spheres. The plane waves had a cutoff of 350 eV, with Gaussian smearing of 0.2 eV, and energies are taken to zero width. It was relaxed on 4×4×1 k-points, and its energy is on 6×6×2. Each final structure was run with and without spin, on the coarser mesh, and the lower state kept. PBEsol and RPBE repeated the main sites as single points on r²SCAN's structures, at 350 and 350 eV. The structures were scaled by 0.989 for PBEsol and 1.017 for RPBE, which brings the pure host to that functional's own volume. There is no spin–orbit coupling, and no vibration or temperature. Neighbours are listed out to 3.56 Å, or to 1.22 times the nearest one's distance if that is more. The clean fault's and the perfect crystal's values are from smaller cells, with their own meshes and cutoffs.", "known_errors": "No segregation energy has been checked directly. The changes that they imply in an intrinsic fault's energy missed their check against four measured alloys of Cu and Ag, with 5 to 10% of solute: all fell, as measured, but the median error was 75% (8 mJ/m²), and the three of Cu fell too far. Wider or longer cells, or denser k-meshes, moved the energies of ten substitutional solutes in nonmagnetic elemental metals by 0.005 eV (5%) on average, and at most by 0.02. Larger cells weren't tried in compounds. A search with three times the starts and no symmetry changed one of 13 cases drawn at random, none of them an interstitial, by over 0.01 eV. That was Ni in TiN, by 0.06, which can leave its site in several directions. A metal's expansion is an estimate, corrected by the finer mesh's stress and a guessed stiffness, and can differ by 0.05 Å from its relaxed structure's. Any checks and tests that are quoted were made in another program, our DFT code, on like cells. On six nonmagnetic solutes in metals, the two programs' segregation energies differed on average by 0.005 eV (6%) in r²SCAN, and 0.006 (9%) in PBEsol and RPBE.", "doubts": ["Some of these results are doubtful; see the notes after them."], "segregation_energy_on_the_site_nearest_the_fault's_middle_eV": {"r2SCAN": -0.045, "PBEsol": -0.052, "RPBE": -0.035}, "agreement": "The methods agree on the sign. They span 0.017, or 39% of their mean size.", "lowest_site_near_the_fault": {"height_ang": -2.39, "segregation_energy_eV": {"r2SCAN": -0.05, "PBEsol": -0.051, "RPBE": -0.037}}, "sites": [{"height_ang": 0.0, "segregation_energy_eV": {"r2SCAN": -0.045, "PBEsol": -0.052, "RPBE": -0.035}, "r2SCAN": {"without_the_guest": {"stacking": "hexagonal", "neighbours_ang": "6 Au at 2.918, 6 Au at 2.928"}, "neighbours_ang": "12 Au at 2.957", "move_off_the_site_ang": 0.0, "bader_charge_e": -0.1, "segregation_on_the_coarser_mesh_eV": -0.049}}, {"height_ang": -2.39, "segregation_energy_eV": {"r2SCAN": -0.05, "PBEsol": -0.051, "RPBE": -0.037}, "r2SCAN": {"without_the_guest": {"stacking": "cubic", "neighbours_ang": "9 Au at 2.918, 3 Au at 2.928"}, "neighbours_ang": "3 Au at 2.852, 6 Au at 2.949, 3 Au at 3.086", "move_off_the_site_ang": 0.16, "bader_charge_e": -0.1, "segregation_on_the_coarser_mesh_eV": -0.046}}, {"height_ang": -4.78, "segregation_energy_eV": {"r2SCAN": -0.003}, "r2SCAN": {"without_the_guest": {"stacking": "cubic", "neighbours_ang": "12 Au at 2.918"}, "neighbours_ang": "6 Au at 2.944, 6 Au at 2.951", "move_off_the_site_ang": 0.0, "bader_charge_e": -0.1, "segregation_on_the_coarser_mesh_eV": -0.007}}, {"height_ang": -7.16, "role": "the reference", "stands_at_eV": 0.0, "r2SCAN": {"without_the_guest": {"stacking": "cubic", "neighbours_ang": "12 Au at 2.918"}, "neighbours_ang": "6 Au at 2.945, 6 Au at 2.952", "move_off_the_site_ang": 0.0, "bader_charge_e": -0.1}}], "change_in_the_fault's_energy_for_each_percent_of_those_sites_mJ_per_m2": {"about": "It's an estimate for dilute guests spread at random, with no segregation. One part sums the energies on the 3 atomic planes of Au nearest the fault, and is uncertain by about 0.3, from the reference alone. The other is from the clean fault's energies in our DFT code under biaxial strains of ±2%, as each per cent changes the lattice by +0.076%, taken as alike along all axes.", "r2SCAN": -2.5, "its_parts": {"from_the_sites": -3.1, "from_the_lattice": 0.6}}, "relaxation_volume_at_the_reference_from_the_cell's_pressure_r2SCAN_ang3": 4.0, "clean_fault_r2SCAN": {"energy_mJ_per_m2": 14.7, "expansion_along_the_normal_ang": 0.02, "volume_for_each_site_ang3": 17.6}, "perfect_crystal_r2SCAN": {"space_group": "Fm-3m (225)", "unstrained_cell_to_which_the_indices_refer": {"a_ang": 4.127, "b_ang": 4.127, "c_ang": 4.127, "alpha": 90.0, "beta": 90.0, "gamma": 90.0}, "bulk_modulus_at_fixed_shape_and_sites_GPa": 155}, "structures_r2SCAN": {"about": "The atoms are those nearest the guest, in Å from it, with z along the fault's normal.", "cell_ang": [[8.754, -5.054, 0.0], [0.0, 10.108, 0.0], [0.0, 0.0, 33.417]], "at_a_height_of_0.0_ang": ["Se 0.000 0.000 0.000", "Au 1.487 2.554 0.000", "Au 2.956 0.011 0.000", "Au -1.468 -2.565 0.000", "Au 1.468 -2.565 0.000", "Au -2.956 0.011 0.000", "Au -1.487 2.554 0.000", "Au 1.472 0.850 -2.420", "Au 1.472 0.850 2.420", "Au 0.000 -1.700 -2.420", "Au 0.000 -1.700 2.420", "Au -1.472 0.850 -2.420", "Au -1.472 0.850 2.420", "Au -2.908 -1.679 -2.393", "Au -2.908 -1.679 2.393", "Au 2.908 -1.679 -2.393", "Au 2.908 -1.679 2.393", "Au 0.000 3.358 -2.393", "Au 0.000 3.358 2.393", "Au -4.368 -2.522 0.000", "Au 0.000 5.044 0.000", "Au 4.368 -2.522 0.000", "Au 1.457 -4.220 -2.408", "Au 1.457 -4.220 2.408", "Au -2.926 3.372 -2.408", "Au -2.926 3.372 2.408", "Au -1.461 -0.843 -4.792", "Au -1.461 -0.843 4.792", "Au 1.461 -0.843 -4.792", "Au 1.461 -0.843 4.792"], "at_the_reference": ["Se 0.000 0.000 0.000", "Au 1.472 2.550 -0.001", "Au 2.945 0.000 -0.001", "Au -1.472 -2.550 -0.001", "Au 1.472 -2.550 -0.001", "Au -2.945 0.000 -0.001", "Au -1.472 2.550 -0.001", "Au -1.472 -0.850 2.412", "Au 1.472 -0.850 2.412", "Au 0.000 1.700 2.412", "Au 1.472 0.850 -2.414", "Au 0.000 -1.700 -2.414", "Au -1.472 0.850 -2.414", "Au 2.916 1.684 2.390", "Au -2.916 -1.684 -2.392", "Au 0.000 -3.368 2.390", "Au 2.916 -1.684 -2.392", "Au -2.916 1.684 2.390", "Au 0.000 3.367 -2.392", "Au 4.377 2.527 -0.002", "Au 0.000 -5.054 -0.002", "Au -4.377 2.527 -0.002", "Au 2.921 -3.371 2.393", "Au -1.459 4.216 2.393", "Au 1.459 -4.216 -2.395", "Au -2.921 3.371 -2.395", "Au 1.460 0.843 4.782", "Au 0.000 -1.686 4.782", "Au -1.460 0.843 4.782", "Au -1.460 -0.843 -4.784"]}, "notes_on_the_results": {"doubts": ["The lowest form found isn't the same at every site, so a lower one may have been missed at some."]}, "run_times": ["r²SCAN relaxation of the perfect crystal, in VASP (1 atoms): 424 s on 16 vCPUs (AMD EPYC).", "r²SCAN relaxation of a fault, with single points of it and of the perfect crystal, in VASP (14 atoms): 2,223 s on 32 vCPUs (AMD EPYC).", "a search of a guest's sites and forms on the learned potential PET-MAD (168 atoms): 45 s on 16 vCPUs (AMD EPYC).", "r²SCAN runs of the wide cell without a guest, in VASP, 2 runs (168 atoms): 5,000 to 20,557 s each on 32 vCPUs (AMD EPYC).", "r²SCAN relaxation and single point of a guest at one site, in VASP, 4 runs (168 atoms): 10,733 to 34,055 s each on 32 vCPUs (AMD EPYC, Intel Xeon).", "PBEsol search for the perfect crystal's volume, in VASP (1 atoms): 59 s on 16 vCPUs (Intel Xeon).", "PBEsol single points on r²SCAN's structures, in VASP, 3 runs (168 atoms): 4,775 to 10,481 s each on 32 vCPUs (AMD EPYC).", "RPBE search for the perfect crystal's volume, in VASP (1 atoms): 77 s on 16 vCPUs (Intel Xeon).", "RPBE single points on r²SCAN's structures, in VASP, 3 runs (168 atoms): 6,297 to 8,485 s each on 32 vCPUs (AMD EPYC, Intel Xeon)."]}